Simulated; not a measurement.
{"fragment": "Ti(CH3)Cl3", "formula": "TiCH3Cl3", "face": "TiN(100)", "about": "Part of a network of reactions for the thermal atomic layer deposition of TiN on itself. The slab was cut from the crystal at rev-vdW-DF2's lattice (a = 4.230 Å), and is 6.4 Å thick, with its lowest 50% of atoms held and N and Ti outermost. In rev-vdW-DF2 it had the lowest surface energy of 6 endings with the film's own formula, of 6 low-index faces that aren't polar, each in its smallest cell. In rev-vdW-DF2's tests of this slab with Cl, CO and an adatom, a finer k-mesh than the energies' moved an energy of adsorption by up to 0.03 eV (1.4%), a wider cell (where the site was the same) by 0.010 eV (0.5%), and more held layers by 0.12 eV (6.2%), where the percentages are of those energies' mean size. Its low work function can bring the program's warning of density in the vacuum, but 7.5 Å more vacuum moved the energies of NH₃, NH₂ and Br by under 0.001 eV (0.1% of their binding). Vibrations are taken on a rigid slab, so by the reduced mass the stretch of a bond to one of its N, other than H's, can be a quarter or more too low.", "method": "Plane-wave PAW DFT. rev-vdW-DF2 made the structures and vibrations, from starts that learned potentials proposed, and r²SCAN+rVV10, optB88-vdW and RPBE are single points on those structures. optB88-vdW is close kin to rev-vdW-DF2, so their agreement shows little, and RPBE has no dispersion, so it binds large fragments too weakly. A star marks what is adsorbed. Each fragment is alone in its cell on a clean face, where a film that grows is crowded and rough. Energies are electronic, with no zero-point energy unless they say so. The slab is Ti48N48, with its lowest 48 atoms held, in a cell of 1.07 nm² by 25 Å, with a dipole correction. Its k-mesh is 2×2 shifted for structures and 3×3 for energies, which are extrapolated from a Gaussian smearing of 0.2 eV. Each energy had a search for lower electronic states. rev-vdW-DF2's also tested for a magnet, and the other methods have spin only where it found one. Free molecules and solids were relaxed in rev-vdW-DF2 too, in cells and meshes of their own, and each method has one cutoff for them and the slab. Atoms count as bonded within 1.22 times the sum of their covalent radii plus 0.1 Å, and hollows of different stacking aren't told apart. Wavenumbers are with the slab held still, so by the reduced mass the stretch of a bond to one of its atoms is too low, by up to about half where that atom is much the lighter.", "search": "The learned potential PET-MAD relaxed 112 starts, which were made by bringing the free molecule down onto the face, and as that could put its centre on the slab, 72 more that were docked. It then tried 96 changes to the lowest. Another learned potential relaxed 144 more starts. DFT relaxed 3 of the proposed structures.", "known_errors": ["Against 9 binding energies of H, O and small molecules on Ru, Rh and Ir, derived from measurements, the mean absolute error was 0.33 eV (29% of the mean size) in rev-vdW-DF2, 0.49 (43%) in r²SCAN+rVV10, 0.33 (29%) in optB88-vdW and 0.29 (25%) in RPBE. In rev-vdW-DF2, all of them were too strong. RPBE's error is mostly that of NH₃ and two alkanes, which it binds too weakly or not at all. In rev-vdW-DF2, 7 differences between them of over 0.2 eV (0.61 on average) were 25% off, and 100% had the right sign. So rev-vdW-DF2 missed our pass mark (0.2 eV and 25%, with differences under 50% off and 85% right in sign). Trends between faces are barely tested. No measured case had a halogen, a precursor or a large ligand, or was on Mo or a compound.", "In all 26 whole reactions that were checked against tabulated enthalpies (of metal halides, carbonyls and RuO₄), all four methods put the way from the gaseous precursor to the film too far uphill, by a mean 1.6 to 1.9 eV a molecule (47% to 57% of the mean size). Their spread doesn't show this error, and how it's shared among the steps is unknown.", "A random 75 early fragments were searched again, about three times as hard and from another seed. In rev-vdW-DF2 that found a state over 0.1 eV lower (3% of a mean formation energy) in 6 of them, by at most 0.8 eV. The larger ones among them had had about 50 to 65 starts on PET-MAD, where later ones have 112."], "adsorption_energy_eV": {"reaction": "Ti(CH3)Cl3(g) → Ti(CH3)Cl3*", "rev-vdW-DF2": -3.45, "r²SCAN+rVV10": -3.93, "optB88-vdW": -3.59, "RPBE": -1.63, "range": "2.30 eV, 73% of their mean size (0.48 eV without RPBE)", "signs": "agree"}, "formation_energy_eV": {"reaction": "Ti(solid) + CH4(g) + 3 HCl(g) → Ti(CH3)Cl3* + 2 H2(g)", "rev-vdW-DF2": -6.38, "r²SCAN+rVV10": -7.08, "optB88-vdW": -6.76, "RPBE": -4.45, "range": "2.63 eV, 43% of their mean size (0.70 eV without RPBE)", "signs": "agree"}, "desorption": {"about": "Whole, by detailed balance with an ideal gas, assuming that every collision sticks with no barrier, on 15 sites a nm². It may react sooner. The adsorbate's atoms vibrate harmonically on a rigid slab, with imaginary modes and those under 50 cm⁻¹ raised to that, which understates the entropy of what is loosely bound.", "°C": [200, 300, 400], "rev-vdW-DF2_zero_point_change_on_adsorbing_eV": 0.04, "free_energy_of_adsorption_at_10_Pa_eV": {"rev-vdW-DF2": [-1.94, -1.63, -1.33], "r²SCAN+rVV10": [-2.41, -2.11, -1.81], "optB88-vdW": [-2.08, -1.77, -1.48], "RPBE": [-0.12, 0.19, 0.49]}, "log10_rate_constant_per_s": {"rev-vdW-DF2": [-16.8, -10.6, -6.3], "r²SCAN+rVV10": [-21.9, -14.8, -9.9], "optB88-vdW": [-18.3, -11.9, -7.3], "RPBE": [2.6, 5.4, 7.4], "range": [24.5, 20.2, 17.3], "range_without_RPBE": [5.1, 4.2, 3.6]}}, "in_rev-vdW-DF2": {"bonded": "Ti to 1 N and 4 Ti; C to 1 Ti; Cl to 1 Ti (×3)", "bonds_to_the_slab_Å": {"Ti1–N(s)": [1.93], "Ti1–Ti(s)": [2.92, 2.99, 2.99, 3.01], "C2–Ti(s)": [2.43], "Cl6–Ti(s)": [2.52], "Cl7–Ti(s)": [2.51], "Cl8–Ti(s)": [2.52]}, "own_bonds_Å": {"Ti1–C2": 2.23, "C2–H3": 1.1, "C2–H4": 1.1, "C2–H5": 1.12, "Ti1–Cl6": 2.38, "Ti1–Cl7": 2.42, "Ti1–Cl8": 2.38}, "bader_charge_e": -0.83, "bader_charges_e": {"Ti1": 1.7, "C2": -0.52, "H3": -0.0, "H4": -0.0, "H5": -0.02, "Cl6": -0.66, "Cl7": -0.67, "Cl8": -0.66}, "work_function_eV": {"clean": 3.17, "with_it": 4.15}, "d_band_centre_of_the_bonded_atoms_when_clean_eV": 0.79, "largest_move_of_a_slab_atom_Å": 0.17, "wavenumbers_cm-1": "82 91 94 150 160 170 178 182 189 240 242 259 271 342 359 419 488 593 1166 1347 1374 2831 2945 3004", "structure_Å": "Ti1 0.00 0.00 2.00; C2 -2.14 -0.43 2.42; H3 -2.58 -1.44 2.43; H4 -2.94 0.33 2.42; H5 -1.69 -0.33 3.44; Cl6 -0.49 2.27 2.49; Cl7 2.32 0.47 2.49; Cl8 0.42 -2.29 2.49; Ti(s) -0.38 2.16 -0.03; Ti(s) 2.19 0.44 -0.02; Ti(s) -2.08 -0.42 0.00; Ti(s) 0.48 -2.14 -0.03; N(s) 0.05 0.01 0.07"}, "run_times": ["a search for a fragment's poses with the learned potential PET-MAD (104 atoms): 824 s on 16 vCPUs (Intel Xeon).", "relaxations with a learned potential, and not DFT (104 atoms): 40 s on one shared H100.", "rev-vdW-DF2 relaxation of a slab, 4 runs (96 to 104 atoms): 72 to 913 s each on 16 vCPUs (AMD EPYC, Intel Xeon).", "rev-vdW-DF2 single point on a slab, with a search for lower electronic states, 3 runs (96 to 104 atoms): 53 to 339 s each on 16 vCPUs (AMD EPYC, Intel Xeon).", "r²SCAN+rVV10 single point on a slab, with a search for lower electronic states, 2 runs (96 to 104 atoms): 133 to 141 s each on 16 vCPUs (AMD EPYC).", "optB88-vdW single point on a slab, with a search for lower electronic states, 2 runs (96 to 104 atoms): 53 to 70 s each on 16 vCPUs (AMD EPYC).", "RPBE single point on a slab, with a search for lower electronic states, 2 runs (96 to 104 atoms): 125 to 190 s each on 16 vCPUs (Intel Xeon).", "rev-vdW-DF2 force constants of an adsorbate by finite differences in the DFT code, 2 runs (104 atoms): 416 to 2,190 s each on 16 vCPUs (AMD EPYC, Intel Xeon)."]}